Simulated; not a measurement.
{"formula": "CrN", "space_group": "Cmcm", "property": "relaxed structure and formation energy", "method": {"name": "r²SCAN", "program": "dft", "known_error": "On compounds other than oxides and halides in our tests, it missed measured formation enthalpies by 0.06 eV per atom and volumes by 1.6% on average. Its competing phases and elements may have used any of our builds. Put on one zero, their energies agreed within 0.13 meV per atom in nine of ten, but about one magnetic run in fifty ended in another state."}, "notes": ["A learned potential took the relaxation's first steps, and DFT finished it. No distortion of lower symmetry was looked for, except any that an order of spins or orbitals brings, so the crystal may be unstable against one.", "The hull is built from a list of measured and predicted phases of these elements, in the same method. Most of those were relaxed by a learned potential and then loosely by DFT, which in a few left the potential's cell as it was.", "In our tests the cohesive energies of 22 transition metals missed by 0.4 eV per atom on average, and a compound carries its elements' errors in proportion.", "The crystal's structure is within 0.1 Å of space group P6_3/mmc.", "The formation energy is relative to antiferromagnetic bcc Cr and N₂ molecules.", "Its gap is called direct or indirect in the zone of the magnetic cell, which is 4 times as large as the crystal's primitive cell and folds its bands.", "r²SCAN can choose the wrong magnetic order, or give one to a crystal that really has none."], "caution": "Some of these results are doubtful; see the notes after them.", "values": {"formation_energy_eV_per_atom": -0.841, "energy_above_hull_meV_per_atom": 22, "cohesive_energy_eV_per_atom": 4.98, "band_gap_eV": 1.25, "gap_is_direct": false, "least_direct_gap_eV": 1.32, "density_g_per_cm3": 6.2, "volume_Å3_per_atom": 8.84, "magnetic_order": "antiferromagnetic", "kind_of_order_is_decided_in_this_method": true, "net_moment_μB_per_formula_unit": 0.0, "dimensions_of_bonding": 3, "is_polar": false, "nearest_neighbours_Å": {"Cr–N": 2.06}, "neighbours": {"Cr": "6 N (2 at 2.06 and 4 at 2.07 Å) and 8 Cr (2 at 2.49, 2 at 2.84 and 4 at 2.87 Å) [CrN₆ octahedron, angles 87 to 93°]", "N": "6 Cr (2 at 2.06 and 4 at 2.07 Å)"}, "lowest_mixture_of_other_formulas": [{"formula": "Cr3N4", "space_group": "Fd-3m", "share_of_atoms": 0.583, "formation_energy_eV_per_atom": -0.506, "structure_is_from": "the Materials Project"}, {"formula": "Cr3N2", "space_group": "I4/mmm", "share_of_atoms": 0.417, "formation_energy_eV_per_atom": -0.607, "structure_is_from": "the Materials Project"}], "energy_above_that_mixture_meV_per_atom": -293}, "measured": ["Measured on CrN (rock-salt, Fm-3m): cohesive energy 5.15 eV per atom.", "Measured on CrN (NaCl type, Fm-3m): cohesive energy 5.14 eV per atom.", "Measured on CrN (fcc, Fm-3m): density 6.12 g/cm³.", "Measured on CrN (B1, Fm-3m): density 6.1 g/cm³ (X-ray density).", "Measured on CrN (Fm-3m): formation enthalpy -123.4 kJ/mol (298 K).", "Measured on CrN (Fm-3m): formation enthalpy -117 kJ/mol (298 K).", "Measured on CrN (Fm-3m): formation enthalpy -123.1 kJ/mol (298 K).", "Measured on CrN (Fm-3m): volume 8.92 Å³/atom (diffraction)."], "structure": {"cell": {"a": 2.844, "b": 4.992, "c": 4.983}, "sites": [["Cr", "4a", 0, 0, 0], ["N", "4c", 0, 0.3297, 0.25]], "relaxed_in": "r²SCAN", "before_relaxation": {"source": "a calculated one from the Open Quantum Materials Database", "space_group": "Pnma", "cell": {"a": 5.104, "b": 2.691, "c": 4.703}, "sites": [["Cr", "4c", 0.0018, 0.25, 0.2284], ["N", "4c", 0.2589, 0.25, 0.916]]}}, "notes_on_the_results": {"notes": ["The crystal's relaxation began in space group Pnma with 8 atoms in the primitive cell, and ended within 0.03 Å of the higher symmetry of space group Cmcm.", "Through its 6 N, Cr shares faces with 2 Cr, edges with 6 Cr, and corners with 12 Cr (Cr–N–Cr 132 to 134°).", "The crystal lies 22 meV per atom above another structure of this formula, a measured one (COD 9016422) in space group Fm-3m. That structure has a formation energy of −0.862 eV per atom and 8.9 Å³ per atom, and is listed with 2 atoms in its primitive cell. On its own mesh of k-points, that structure's gap is 0.3 eV in r²SCAN (a full calculation may find another magnetic order, and a gap that differs by about 1 eV).", "In its magnetic order, a distortion shifts atoms by up to 0.06 Å, which is averaged out in the structure that is given.", "Without a U, the gap in r²SCAN of a compound with moments on an open d shell can be several times too narrow."]}, "run_times": {"relaxation_and_ground_state": ["The learned potential PET-OMat, first guess at the structure, which DFT may not use (8 atoms): 10 s on 4 vCPUs (AMD EPYC).", "r²SCAN single point, 18 runs: from 5 s (8 atoms, 576 k-points, spin-polarised, light settings) to 17 s (8 atoms, 672 k-points, spin-polarised, light settings) on 4 vCPUs, summing to 3.0 min.", "r²SCAN single point, 21 runs (spin-polarised): from 5 s (8 atoms, 576 k-points, light settings) to 18 s (16 atoms, 360 k-points, light settings) on 16 vCPUs (AMD EPYC), summing to 3.0 min.", "r²SCAN relaxation, 16 runs: from 7 s (8 atoms, 1,274 k-points, 4 steps) to 43 s (16 atoms, 336 k-points, spin-polarised, 12 steps) on 16 vCPUs (AMD EPYC), summing to 3.6 min.", "r²SCAN single point (8 atoms, 672 k-points, spin-polarised, light settings): 91 s on 16 vCPUs (AMD EPYC).", "r²SCAN single point (8 atoms, 128 k-points, spin-polarised): 7 s on 4 vCPUs (AMD EPYC).", "r²SCAN relaxation (8 atoms, 512 k-points, spin-polarised, 5 steps): 12 s on 16 vCPUs (AMD EPYC).", "r²SCAN single point with band energies, 3 runs (16 atoms, 256 k-points, spin-polarised): from 9 s (bands at 28 k-points) to 10 s (bands at 96 k-points) on 16 vCPUs (AMD EPYC), summing to 28 s.", "Together these used 2.6 vCPU-hours."]}}